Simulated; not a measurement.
{"formula": "WMo", "space_group": "Cmmm", "property": "relaxed structure and formation energy", "method": {"name": "r²SCAN", "program": "dft", "known_error": "On alloys and other crystals with few anions or none in our tests, it missed measured formation enthalpies by 0.05 eV per atom and volumes by 1.5% on average. Its competing phases and elements may have used one too. Put on one zero, their energies agreed within 0.13 meV per atom in nine of ten, but about one magnetic run in fifty ended in another state."}, "notes": ["A learned potential took the relaxation's first steps, and DFT finished it. No distortion of lower symmetry was looked for, except any that an order of spins or orbitals brings, so the crystal may be unstable against one.", "The values with spin–orbit coupling rest on a further run, with no atom moved. All the others leave it out.", "The hull is built from a list of measured and predicted phases of these elements, in the same method. Most of those were relaxed by a learned potential and then loosely by DFT, which in a few left the potential's cell as it was.", "In our tests the cohesive energies of 22 transition metals missed by 0.4 eV per atom on average, and a compound carries its elements' errors in proportion.", "The states at the Fermi level are averaged over about 0.1 eV.", "The formation energy is relative to bcc W and bcc Mo.", "The relaxed crystal is itself among the listed phases, one from the Materials Project."], "caution": "Some of these results are doubtful; see the notes after them.", "values": {"formation_energy_eV_per_atom": -0.001, "energy_above_hull_meV_per_atom": 7, "cohesive_energy_eV_per_atom": 6.8, "band_gap_eV": 0.0, "states_at_fermi_level_per_eV_per_atom": 0.46, "unenhanced_sommerfeld_coefficient_mJ_per_K2_per_mol_of_atoms": 1.08, "density_g_per_cm3": 14.72, "volume_Å3_per_atom": 15.78, "magnetic_order": "none", "formation_energy_with_spin_orbit_eV_per_atom": 0.006, "band_gap_with_spin_orbit_eV": 0.0, "states_at_fermi_level_with_spin_orbit_per_eV_per_atom": 0.45, "dimensions_of_bonding": 3, "is_polar": false, "nearest_neighbours_Å": {"W–Mo": 2.74}, "neighbours": {"W": "8 Mo (4 at 2.74 and 4 at 3.16 Å) and 6 W (4 at 2.74 and 2 at 3.16 Å)", "Mo": "8 W (4 at 2.74 and 4 at 3.16 Å) and 6 Mo (4 at 2.74 and 2 at 3.16 Å)"}, "lowest_mixture_of_other_formulas": [{"formula": "W7Mo", "space_group": "R-3m", "share_of_atoms": 0.5, "formation_energy_eV_per_atom": -0.003, "structure_is_from": "Alexandria"}, {"formula": "WMo7", "space_group": "R-3m", "share_of_atoms": 0.5, "formation_energy_eV_per_atom": -0.001, "structure_is_from": "Alexandria"}], "energy_above_that_mixture_meV_per_atom": 1}, "structure": {"cell": {"a": 3.159, "b": 4.471, "c": 4.468}, "sites": [["W", "2a", 0, 0, 0], ["Mo", "2c", 0.5, 0, 0.5]], "relaxed_in": "r²SCAN", "before_relaxation": {"source": "a calculated one from the Materials Project", "space_group": "Cmmm", "cell": {"a": 3.159, "b": 4.469, "c": 4.487}, "sites": [["W", "2a", 0, 0, 0], ["Mo", "2c", 0.5, 0, 0.5]]}}, "notes_on_the_results": {"notes": ["The crystal lies 7 meV per atom above another structure of this formula, one from OQMD in space group Pm-3m. That structure has a formation energy of −0.008 eV per atom and 15.8 Å³ per atom, and is listed with 2 atoms in its primitive cell. On its own mesh of k-points, that structure's gap is zero in r²SCAN.", "No lower state came from starting with parallel spins."]}, "run_times": {"relaxation_and_ground_state": ["The learned potential PET-MAD, first guess at the structure, which DFT may not use (2 atoms): 13 s on 4 vCPUs (Intel Xeon).", "r²SCAN single point, 4 runs (2 atoms): from 4 s (288 k-points, spin-polarised) to 9 s (1,690 k-points, spin-polarised, light settings) on 4 vCPUs, summing to 26 s.", "r²SCAN relaxation, 2 runs (2 atoms, 6 steps): 16 s (2,916 k-points) and 22 s (6,912 k-points) on 4 vCPUs.", "r²SCAN single point with band energies (2 atoms, 1,372 k-points, bands at 1,027 k-points): 15 s on 4 vCPUs (Intel Xeon Platinum 8375C).", "r²SCAN single point with density of states (2 atoms, 4,860 k-points): 15 s on 4 vCPUs (Intel Xeon 6975P-C).", "r²SCAN+SOC single point with density of states (2 atoms, 4,860 k-points): 33 s on 4 vCPUs (Intel Xeon 6975P-C).", "Together these used 9.3 vCPU-minutes."]}}